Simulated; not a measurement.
{"formula": "ScZnSn", "space_group": "P6_3/mmc", "property": "Bader charges", "method": {"name": "r²SCAN, with Bader's analysis of the density", "program": "our DFT code", "known_error": "In our tests on over 100 crystals, our DFT code's and VASP's mean charges of an element differed by 0.01 e in the median, and by about 0.3 e at most, in perchlorates, where our DFT code's match a calculation with all the electrons."}, "notes": ["A Bader charge is not an oxidation state: in a salt it's usually smaller, and in an alloy it also counts how the atoms share the space.", "Our own script averages the atoms' charges, and gives any maximum of the density on a bond between two like atoms of a non-metal or metalloid to those atoms.", "Electrons between the atoms, as in an electride, count as an atom's unless the density has a maximum there.", "The values leave out spin–orbit coupling."], "caution": "The crystal's structure or ground state is in some doubt; see the notes after the results.", "structure": {"cell": {"a": 4.559, "c": 6.597}, "sites": [["Sc", "2a", 0, 0, 0], ["Zn", "2c", "1/3", "2/3", 0.25], ["Sn", "2d", "1/3", "2/3", 0.75]], "relaxed_in": "r²SCAN", "starting_structure": "a calculated one from the Alexandria database"}, "values": {"mean_charges_e": {"Sc": 1.36, "Zn": -0.34, "Sn": -1.02}, "mean_basin_volumes_Å3": {"Sc": 12.9, "Zn": 18.0, "Sn": 28.5}}, "ground_state": {"method": "r²SCAN", "program": "our DFT code", "energy_above_hull_meV_per_atom": 52, "magnetic_order": "none"}, "notes_on_the_results": {"notes": ["The remaining notes are on the crystal's structure and ground state.", "The crystal lies 52 meV per atom above another structure of this formula, one built by analogy with a form of LuZnSn, in space group P6_3/mmc too but with its atoms arranged differently."]}, "run_times": {"this_property": ["Our DFT code, r²SCAN single point with Bader charges (6 atoms, 968 k-points): 21 s on 4 vCPUs (Intel Xeon)."]}}